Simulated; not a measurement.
{"formula": "Mg5Cu4Zn", "space_group": "P4/mmm", "property": "plasma frequency and Fermi velocity", "method": {"name": "r²SCAN", "program": "The DFT code and BoltzTraP2 26.3.1", "known_error": "In our tests on 28 metals, its plasma frequencies missed the measured ones by 13% in the median and were mostly too high, most of all in the magnets Fe and FeSn, at 1.7 and 2.6 times the measured."}, "notes": ["BoltzTraP2 interpolated the bands from 840 irreducible k-points. The sums over the Fermi surface are at 300 K, without spin–orbit coupling. The plasma frequency is Drude's, unscreened. All electrons are taken to have one mean free path λ, which isn't calculated. Correlations that make electrons heavier are left out."], "values": {"plasma_frequency_eV": 7.58, "rms_fermi_velocity_1e5_m_per_s": 11.2, "resistivity_times_mean_free_path_1e-16_ohm_m2": 9.97, "lowest_plasma_frequency_eV": 7.31, "highest_plasma_frequency_eV": 7.71, "resistivity_times_mean_free_path_along_best_axis_1e-16_ohm_m2": 9.54, "resistivity_times_mean_free_path_along_worst_axis_1e-16_ohm_m2": 11.0}, "structure": {"cell": {"a": 3.15, "c": 15.713}, "sites": [["Mg", "1a", 0, 0, 0], ["Mg", "2g", 0, 0, 0.1956], ["Mg", "2g", 0, 0, 0.3909], ["Cu", "2h", 0.5, 0.5, 0.0981], ["Cu", "2h", 0.5, 0.5, 0.293], ["Zn", "1d", 0.5, 0.5, 0.5]], "relaxed_in": "r²SCAN", "starting_structure": "a calculated one from the Alexandria database"}, "ground_state": {"method": "r²SCAN", "program": "dft", "energy_above_hull_meV_per_atom": 71, "magnetic_order": "none"}, "notes_on_the_results": {"notes": ["The plasma frequency is 7.71 eV in the ab plane and 7.31 along c, with a root mean square of 7.58. On their own k-mesh, these sums have 0.28 states per eV and atom at the Fermi level.", "The resistivity times λ is 9.54 × 10⁻¹⁶ Ω m² in the ab plane and 11.0 along c, with a harmonic mean of 9.97."]}, "run_times": {"this_property": ["r²SCAN single point with band energies (10 atoms, 324 k-points, bands at 63 k-points): 17 s on 4 vCPUs (AMD EPYC).", "r²SCAN single point with band energies, 6 runs (10 atoms, 324 k-points): from 10 s (bands at 144 k-points) to 20 s (bands at 320 k-points) on 16 vCPUs (AMD EPYC), summing to 86 s.", "BoltzTraP2, band interpolation and Boltzmann transport, 4 runs (10 atoms, 6 bands): from 10 s (63 irreducible k-points) to 17 s (330 irreducible k-points) on 4 vCPUs (AMD EPYC), summing to 51 s.", "Together these used 27 vCPU-minutes."]}}